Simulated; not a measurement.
{"formula": "Bi2Ge3Te6", "space_group": "R-3m", "property": "dielectric response", "method": {"name": "r²SCAN perturbation theory for the field, and r²SCAN+rVV10 finite displacements for the vibrations, at 0 K", "program": "dft", "known_error": "In our tests of r²SCAN on salts of Pb or Bi, without spin–orbit coupling, the electronic permittivity was typically 26% too low where it was over 10 (6 crystals)."}, "notes": ["The indices and the reflectance, at normal incidence, hold well below the gap and above the vibrations, and the polarisability is by Clausius and Mossotti's relation. A single permittivity is a mean over directions, and the single index and the reflectance follow from the mean electronic permittivity. The principal indices are listed lowest first, and the birefringence is their spread.", "Tensors have x along a and y in the plane of a and b, and a Born tensor is that of the atom at its site's listed position, with a row for each direction of the field. An element's sites are numbered in the structure's order.", "The listed frequencies are harmonic, at Γ and transverse, with each degenerate set given once, and a negative one is imaginary. Stability away from Γ wasn't calculated.", "The remaining notes are on the crystal's structure and ground state.", "The ground state's two gaps alone don't show whether spin–orbit coupling has inverted the bands.", "Without spin–orbit coupling, the gap in r²SCAN+rVV10 of a compound of Pb, Bi or Po can be far wider than the real one, as it is in PbTe and Bi₂Te₃.", "With spin–orbit coupling a gap in r²SCAN+rVV10 is usually too narrow, unless the bands are inverted, so it needn't be nearer the real one than the gap without."], "caution": "Some of these results are doubtful; see the notes after them.", "values": {"static_permittivity": null, "electronic_permittivity": 39.1, "ionic_permittivity": null, "refractive_index": 6.26, "principal_refractive_indices": [5.411, 6.639, 6.639], "birefringence": 1.228, "reflectance_below_the_gap": 0.525, "electronic_polarisability_Å3_per_formula_unit": 73.4, "static_permittivity_tensor": null, "electronic_permittivity_tensor": [[44.1, 0, 0], [0, 44.1, 0], [0, 0, 29.3]], "born_charges_e": [{"site": "Bi", "mean": 7.05, "tensor": [[8.11, 0, 0], [0, 8.11, 0], [0, 0, 4.94]]}, {"site": "Ge1", "mean": 7.63, "tensor": [[9.23, 0, 0], [0, 9.23, 0], [0, 0, 4.44]]}, {"site": "Ge2", "mean": 7.3, "tensor": [[8.74, 0, 0], [0, 8.74, 0], [0, 0, 4.42]]}, {"site": "Te1", "mean": -6.75, "tensor": [[-7.48, 0, 0], [0, -7.48, 0], [0, 0, -5.3]]}, {"site": "Te2", "mean": -4.22, "tensor": [[-5.37, 0, 0], [0, -5.37, 0], [0, 0, -1.94]]}, {"site": "Te3", "mean": -7.19, "tensor": [[-8.62, 0, 0], [0, -8.62, 0], [0, 0, -4.34]]}], "infrared_active_frequencies_cm-1": [-72, 39, 54, 83, 98, 99, 113, 116, 152, 160], "permittivity_that_each_adds": null, "other_optical_frequencies_cm-1": [22, 35, 60, 80, 86, 107, 111, 119, 151, 157], "highest_polar_longitudinal_frequency_cm-1": 160}, "structure": {"cell": {"a": 4.282, "c": 62.696}, "sites": [["Bi", "6c", 0, 0, 0.4475], ["Ge", "3a", 0, 0, 0], ["Ge", "6c", 0, 0, 0.2795], ["Te", "6c", 0, 0, 0.0803], ["Te", "6c", 0, 0, 0.191], ["Te", "6c", 0, 0, 0.3602]], "relaxed_in": "r²SCAN+rVV10", "starting_structure": "a guess, made by putting other elements into another crystal's structure, and relaxing or resizing it with learned potentials"}, "ground_state": {"method": "r²SCAN+rVV10", "program": "dft", "energy_above_hull_meV_per_atom": 43, "magnetic_order": "none"}, "notes_on_the_results": {"notes": ["The least direct gap is only 0.66 eV in r²SCAN+rVV10, whose gaps are usually too narrow, and spin–orbit coupling is left out, so the electronic permittivity and the figures that follow from it may be far off.", "The static permittivity is too unsure to count as a result. A vibration at Γ is imaginary, at 72i cm⁻¹, so in r²SCAN+rVV10 the crystal would distort, unless zero-point motion or heat holds it. The ions' response holds only at a minimum. Moving the atoms along the vibration at 72i cm⁻¹ would lower the space group to Cm or C2, or further, depending on how its components are combined. From the electrons and the real vibrations alone, the static permittivity would be 56.8 in the plane of a and b and 56.6 along c, with a mean of 56.7. That leaves out a polar vibration that came out imaginary or at zero, so a real crystal's value may be far higher for a field along that vibration's dipole.", "The lowest optical vibration's kinetic energy is 64% Ge and 33% Te, and the highest one's 86% Ge and 13% Te.", "By site, the lowest vibration's kinetic energy is 33% Ge2, 31% Ge1, 17% Te3 and 11% Te1.", "Spin–orbit coupling more than halves the gap in r²SCAN+rVV10, so these values, which leave it out, may be far off.", "The structure's symmetry forbids piezoelectricity."]}, "run_times": {"this_property": ["r²SCAN+rVV10 finite-difference Γ-point phonons with their ground state (11 atoms, 169 k-points): 2.0 min on 16 vCPUs (AMD EPYC).", "r²SCAN DFPT permittivity and Born charges with their ground state (11 atoms, 169 k-points, 361-point k-mesh for the density and further k-points of its own for the field's response): 2.1 min on 16 vCPUs (AMD EPYC).", "Together these used 67 vCPU-minutes."]}}